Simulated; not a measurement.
{"formula": "Pt2SbS4", "space_group": "I4_1/a", "property": "band gap", "method": {"name": "HSE06, without phonons or spin–orbit coupling, but for the values that name the coupling", "program": "dft", "known_error": "In our tests HSE06 closed several narrow gaps, of up to 0.3 eV, and an optical one of 0.75 eV. A zero can also be false where the real crystal has a lower symmetry."}, "notes": ["The calculation keeps the crystal's symmetry, so it could miss a gap that needs orbitals or charges to order, or atoms to pair."], "values": {"band_gap_eV": 0.0, "band_gap_with_spin_orbit_eV": 0.0}, "structure": {"origin_choice": 2, "cell": {"a": 6.744, "c": 11.837}, "sites": [["Pt", "8c", 0, 0, 0], ["Sb", "4b", 0, 0.25, 0.625], ["S", "16f", 0.1526, 0.0484, 0.8262]], "relaxed_in": "r²SCAN", "starting_structure": "a calculated one from the Alexandria database"}, "ground_state": {"method": "r²SCAN", "program": "dft", "energy_above_hull_meV_per_atom": 61, "band_gap_eV": 0.0, "band_gap_with_spin_orbit_eV": 0.0, "magnetic_order": "none"}, "notes_on_the_results": {"notes": ["When HSE06 is made self-consistent with spin–orbit coupling, there is still no gap."]}, "run_times": {"this_property": ["HSE06 single point with band energies (14 atoms, 4×4×4 k-mesh, bands at 2 k-points): 38 s on 16 vCPUs (AMD EPYC).", "HSE06 single point (14 atoms, 4×4×4 k-mesh): 22 s on 16 vCPUs (Intel Xeon).", "r²SCAN+SOC single point with band energies (14 atoms, 5×5×5 k-mesh, with a search for the band edges over many further k-points): 14 s on 16 vCPUs (AMD EPYC).", "HSE06+SOC single point with band energies (14 atoms, 4×4×4 k-mesh, bands at 1 k-point): 2.8 min on 32 vCPUs (Intel Xeon).", "Together these used 1.8 vCPU-hours."]}}